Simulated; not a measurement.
{"formula": "Ba2Al7Ge", "space_group": "P-4m2", "property": "orbital make-up of the electronic states", "method": {"name": "r²SCAN, with Löwdin's projections of the states", "program": "our DFT code", "known_error": "In our tests on 61 crystals, our DFT code and VASP agreed within 0.05 eV on a centre and 1 point on a share nine times in ten, but another choice of orbitals often changes a share by 10 to 60% of itself, and typically moves a centre by 0.1 eV, or by 0.3 for an early metal's d and 0.7 for a metal's p."}, "notes": ["Our DFT code projects the states on free atoms' orbitals, made orthogonal by Löwdin's method, and our own script averages over energy, so counts and shares are approximate.", "A shell's centre is the mean energy of the middle 80% of its filled states, over all its element's atoms, and its marks are the means around their 10% and 90% points. Its count includes its share of the bonds, so a formally empty shell has one too.", "Energies are from the Fermi level, and states are counted down to −17 eV. A shell may have gaps between its marks, so its centre is a mean and needn't be a level. Weight in a distant band can pull a mark far out, and the centre too.", "Densities of states are of both spins, and are converged to about 5%, except beside narrow peaks and in dips. Those at the Fermi level are averaged over about 0.1 eV, so beside a steep edge they take in its tail.", "The rest of the states lies in shells that aren't named, such as most elements' outer s, or in no orbital, as between the atoms. Most metals' empty p shells aren't projected on, so their neighbours' counts and shares take in part of that weight.", "The empty d shell of Ba is projected on for the shares, and not for the counts.", "The d shell of Ba is wide enough to take in part of the neighbours' states, so its weight at the Fermi level can be too high.", "These states are calculated without spin–orbit coupling, which would split Ba 5p."], "values": {"filled_shells": {"Ba 5p": {"electrons_per_atom": 5.9, "centre_eV": -13.76, "lower_mark_eV": -13.9, "upper_mark_eV": -12.6}, "Al 3p": {"electrons_per_atom": 2.3, "centre_eV": -3.02, "lower_mark_eV": -7.9, "upper_mark_eV": -0.8}, "Ge 4s": {"electrons_per_atom": 1.5, "centre_eV": -8.34, "lower_mark_eV": -10.2, "upper_mark_eV": -2.4}, "Ge 4p": {"electrons_per_atom": 2.9, "centre_eV": -3.29, "lower_mark_eV": -6.8, "upper_mark_eV": -1.0}}, "states_at_the_fermi_level_per_eV_per_atom": 0.23, "mean_states_per_eV_per_atom_in_ranges_from_the_fermi_level": {"−1.5 to 0 eV": 0.37, "−0.3 to 0 eV": 0.26, "0 to 0.3 eV": 0.22, "0 to 1.5 eV": 0.43}, "shares_at_the_fermi_level_percent": {"Al 3p": 53, "Ba 5d": 18, "Ge 4p": 9, "Ge 4s": 4, "the rest": 17}, "states_at_the_fermi_level_per_eV_per_atom_of_its_element": {"Ba 5d": 0.2, "Al 3p": 0.17, "Ge 4s": 0.081, "Ge 4p": 0.2}}, "structure": {"cell": {"a": 4.63, "c": 11.027}, "sites": [["Ba", "2g", 0, 0.5, 0.2533], ["Al", "1a", 0, 0, 0], ["Al", "1b", 0.5, 0.5, 0], ["Al", "1c", 0.5, 0.5, 0.5], ["Al", "2g", 0, 0.5, 0.624], ["Al", "2g", 0, 0.5, 0.869], ["Ge", "1d", 0, 0, 0.5]], "relaxed_in": "r²SCAN", "starting_structure": "a calculated one from the Alexandria database"}, "ground_state": {"method": "r²SCAN", "program": "our DFT code", "energy_above_hull_meV_per_atom": 43, "magnetic_order": "none"}, "notes_on_the_results": {"notes": ["Within 1.5 eV of the Fermi level the density of states, per eV and atom and averaged over about 0.1 eV, is highest (0.65) at +1.10 eV. Within 1.5 eV of the Fermi level it is lowest (0.21) at +0.10 eV."]}, "run_times": {"this_property": ["Our DFT code, r²SCAN single point with density of states, 2 runs (10 atoms, 256 k-points, 1,176-point k-mesh for the density of states): 21 to 24 s each on 16 vCPUs (AMD EPYC).", "Of these, the runs added for the analysis of the shells (methods run: r²SCAN) used 5.6 vCPU-minutes.", "Of these, the runs added for the analysis of the Fermi level (methods run: r²SCAN) used 6.4 vCPU-minutes.", "A calculation may also rest on runs that weren't added for it."]}}